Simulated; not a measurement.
{"formula": "InSe", "space_group": "Pmmn", "property": "lattice thermal conductivity", "of": {"temperature_K": 600}, "method": {"name": "the phonons' Boltzmann equation with three-phonon, four-phonon and isotope scattering but none by electrons, and wave-like tunnelling between branches, on forces from r²SCAN+rVV10", "program": "The DFT code, phono3py 4.13 and FourPhonon 1.3, with our own scripts for the force constants", "known_error": "In our tests near 300 K, some in PBEsol, crystals that were too anharmonic for this method or had imaginary modes came out at 0.3 to 4 times the measured value."}, "notes": ["An element's sites are numbered in the order in which the structure lists them.", "The supercells' electrons are smeared by 0.2 eV, which weakens any anomaly that comes from the Fermi surface.", "Wavevectors q are in the reciprocal axes of the conventional cell."], "caution": "Some of these results are doubtful; see the notes after them.", "values": {"conductivity_W_per_m_K": null}, "structure": {"origin_choice": 2, "cell": {"a": 4.088, "b": 14.727, "c": 5.464}, "sites": [["In", "2a", 0.25, 0.25, 0.2205], ["In", "4e", 0.25, 0.5467, 0.3324], ["Se", "2b", 0.25, 0.75, 0.4835], ["Se", "4e", 0.25, 0.1013, 0.9763]], "relaxed_in": "r²SCAN+rVV10", "starting_structure": "a calculated one from the Alexandria database"}, "ground_state": {"method": "r²SCAN+rVV10", "program": "dft", "energy_above_hull_meV_per_atom": 72, "magnetic_order": "none"}, "notes_on_the_results": {"notes": ["The conductivity isn't settled, since in displacements as large as thermal motion's at 600 K the cubic forces are 31.9% of the harmonic ones, and we trust force constants of the lattice at rest only up to 30%. The fitted force constants give no imaginary phonon.", "Its phonons' widths are on average 39.0% of their frequencies, counting none as over 100%, where we trust this perturbation theory only up to 8%. Without four-phonon scattering, whose calculated rates are unsure once they are so high, the mean width would be 20.2%. The solution itself came to 0.31 W/(m K), as a mean over directions. That and the figures below may be far off, and count as no values. In our tests, crystals that were too anharmonic mostly came out at 0.4 to 0.9 times their measured conductivities, but CuI at 4 times. The force constants were fitted to the forces in 118 randomly displaced supercells, without the long-range forces of Born charges, which need a gap.", "By direction, the solution came to 0.37 W/(m K) along a, 0.31 along b and 0.25 along c.", "In r²SCAN+rVV10 the crystal has no gap, or one of under 0.1 eV. Heat that electrons carry, which is most of a good metal's, is left out, and so is their scattering of phonons. In our test, InAs, InSb and black phosphorus, whose calculated gaps are under 0.1 eV, came within 13% of their measured conductivities. Cu, TiC and θ-TaN came within 15% of the lattice's part in published calculations that have that scattering, but W was 4 times as high. Al was about 2 to 3.5 times as high as published even without it. TiN, HfN, TaC and NbC, which were checked for their high values, were 4 to 9 times as high as published lattice parts.", "The heat capacity is 1.50 MJ/(m³ K). In displacements as large as classical thermal motion's, the cubic forces are 32% of the harmonic ones. The strongest bonds set that figure, which says little of a loosely held atom. Over all the modes, most of which carry little heat, the phonons' widths are on average 39.0% of their frequencies, and would be 20.2% without four-phonon scattering. Four-phonon collisions make 43% of the scattering of those that carry the heat.", "Half of the heat is carried by phonons below 26 cm⁻¹, and nine tenths below 188, in a spectrum that reaches 238 and whose widest gap runs from 164 to 184. Half is carried by free paths of over 1.4 nm, in modes that hold 0.75% of the heat capacity. Half is carried by phonons that are faster than 1.5 km/s, and half by those that live longer than 1.0 ps. These medians follow whichever modes still carry the heat, so more scattering can raise them.", "By frequency, in steps of 25 cm⁻¹ from zero, the shares of the heat are 48, 13, 10, 5, 4, 7, 2, 3 and 6%, with 2% above 225. By branch, counted from the lowest at each wavevector, the first 6 carry 23, 13, 15, 3, 1 and 2%, and the other 30 together 43%.", "These are the 8 modes with the largest shares of the heat on this mesh of 825 wavevectors, each with its number of equivalent wavevectors, its frequency, speed and lifetime, and their joint share: branch 1 at q = (0, 1/5, 0), ×2, 7 cm⁻¹, 1.6 km/s, 80 ps, 8.2%; branch 3 at q = (1/15, 0, 0), ×2, 20 cm⁻¹, 3.5 km/s, 6.6 ps, 4.3%; branch 1 at q = (0, 1/5, 1/11), ×4, 11 cm⁻¹, 1.5 km/s, 15 ps, 2.9%; branch 3 at q = (0, 0, 1/11), ×2, 17 cm⁻¹, 3.0 km/s, 4.7 ps, 2.3%; branch 2 at q = (1/15, 0, 0), ×2, 9 cm⁻¹, 1.7 km/s, 15 ps, 2.2%; branch 3 at q = (1/15, 1/5, 0), ×4, 24 cm⁻¹, 3.3 km/s, 2.3 ps, 2.0%; branch 2 at q = (0, 1/5, 1/11), ×4, 11 cm⁻¹, 1.5 km/s, 10 ps, 2.0%; branch 3 at q = (0, 1/5, 1/11), ×4, 25 cm⁻¹, 3.1 km/s, 2.4 ps, 1.9%. The modes nearest Γ also stand for the longer waves that the mesh misses, so their shares, and those of the lowest frequencies, depend on the mesh. The four-phonon rates are sampled at random, so the lifetime and share of a mode that is scattered mostly that way can be far off.", "It would be 53% higher without four-phonon scattering, the same with one isotope of each element, and the same by relaxation times. Tunnelling between modes gives 63% of it, or 0.19 W/(m K), which is left out of the shares of the heat above. Our own correction for the longest sound waves, which phono3py's mesh samples poorly, gives 5% of the conductivity. In grains of 100 nm, whose walls scatter every phonon, it is 0.30 W/(m K), or 97% as much. That includes 0.19 W/(m K) of tunnelling, which was calculated again with the walls' scattering added to the modes' widths. Of the heat in those grains, tunnelling aside, half is carried below 42 cm⁻¹ and nine tenths below 194, and the lowest three branches carry 45%. With tunnelling, the conductivity within such a grain is 0.36 W/(m K) along a, 0.28 along b and 0.25 along c. Tunnelling isn't calculated again for the mean values without four-phonon scattering and with one isotope of each element, but is held at 0.19 W/(m K).", "By the fitted force constants, the lowest optical mode at Γ is 28 cm⁻¹, moving the atoms mostly along a, with 67% of its kinetic energy on In (67% on In2) and 33% on Se (33% on Se2); and the lowest mode of the waves that double the cell, at q = (0, 1/2, 0), is 18 cm⁻¹, moving the atoms mostly along a, with 61% of its kinetic energy on In (45% on In2 and 17% on In1) and 39% on Se (28% on Se2 and 11% on Se1). Under 40 cm⁻¹ the fit can be off by tens of cm⁻¹, and can hide a weak instability. A mode can be low because its atoms are heavy, so these shares needn't show which atom is held most loosely.", "At 600 K its phonons are strongly damped. Heat then also shifts their frequencies, which is left out, and can change the value by a third or more.", "A separate calculation of its harmonic spectrum, by frozen waves, found no imaginary mode at its own wavevectors.", "The remaining notes are on the crystal's structure and ground state.", "The crystal lies 72 meV per atom above another structure of this formula, one from the Materials Project in space group R3m."]}, "run_times": {"this_property": ["Drawing of randomly displaced supercells: 1 s on 4 vCPUs (AMD EPYC).", "r²SCAN+rVV10 single point, 122 runs: from 13 s (36 atoms, 20 k-points) to 2.1 min (60 atoms, 18 k-points) on 16 vCPUs, summing to 80 min.", "phono3py and FourPhonon, phonon Boltzmann transport with three-phonon scattering and randomly sampled four-phonon processes, after a fit of force constants to given forces (12 atoms, 825 three-phonon q-points): 4.6 min on 16 vCPUs (Intel Xeon).", "Together these used 23 vCPU-hours."]}}